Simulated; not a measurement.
{"series": "Mg through sheets with a six-atom hole (one ring) whose 6 rim atoms each carry one H", "what_changes": "the sheet", "about": "These values are gathered from the members' own records, and the series may have further members that aren't given here. A pair of members is compared in the methods that have both. The methods disagree on it if two put it in opposite orders, each by more than any stated margin, and it's otherwise too close to tell if one is within that margin. Signs are counted likewise. A percentage is null where the mean size is within the margin. Agreement between methods doesn't show that they're right.", "quantities": [{"quantity": "the barrier for one neutral atom to pass through, from where it lands on the upper face (0 where it falls into the opening; a low one can hide a deep trap, as it leaves out the energy to get away), in eV", "methods_and_checks": ["Plane-wave PAW DFT in our DFT code, on a neutral, free-standing sheet. r²SCAN+rVV10 (in TaS₂ and NbS₂, rev-vdW-DF2) relaxed the minima and paths, which the learned potential PET-MAD-S 1.6 proposed, and the other functionals are single points at its structures. The barriers are unchecked, as we found no measured one for a metal's passage through a known opening. Against related measurements, mostly on supported sheets or bulk crystals, r²SCAN+rVV10 missed two of our marks. Taking a top under the free atom's energy plus 0.3 eV as passable, it gave 4 of 5 reported outcomes (3 of them inferred with DFT's help), but not the only one that was blocked, Au at bilayer silica. For K on graphene it gave a binding 46% (0.46 eV) stronger, and a height just over 7% lower, than those on graphite, against marks of 25% and 7%. It met our marks on 6 bond lengths in graphene's holes (1.2% off on average; 4 are EXAFS fits of N-doped carbon powders) and on adatoms' sites and magnetism (5 of 6 right, but not Co's site). The search can miss a lower path or minimum. A second one, with other random starts and twice the effort, moved 5 of 58 random cases' barriers by over 0.1 eV: one down by 0.4 eV (53%), and four up by 8 to 14%. Another learned potential led DFT to a barrier over 0.1 eV lower in 2 of 27 (by 4 to 5%), and to such a deeper minimum in 1 of 28 (by 7% of its binding). Cells about twice as large moved 10 barriers by 0.05 eV on average (1.5% of their mean, but 45% of the smallest), and their binding energies by up to 7%, though the cases that depend most on the k-mesh weren't among them. In 4 cases VASP, on the same structures, differed by up to 0.02 eV in the barrier (at most 8%) and up to 0.13 eV in the binding energy (29% of that one)."], "members": [{"member": "graphene", "r²SCAN+rVV10": 2.11, "HSE06+rVV10": 2.4, "rev-vdW-DF2": 2.26, "RPBE": 2.3}, {"member": "monolayer h-BN", "r²SCAN+rVV10": 1.9, "HSE06+rVV10": 2.07, "rev-vdW-DF2": 1.91, "RPBE": 1.86}], "agreement": {"margin": 0.1, "all methods": {"on_each_member's_sign": {"agree": 2, "disagree": 0}, "on_each_pair's_order": {"agree": 1, "disagree": 0}}, "HSE06+rVV10 against r²SCAN+rVV10": {"on_each_member's_sign": {"agree": 2, "disagree": 0}, "on_each_pair's_order": {"agree": 1, "disagree": 0}, "mean_difference": 0.23, "mean_absolute_difference_as_percent_of_the_mean_size": 11.5, "mean_absolute_difference_in_changes_between_members_as_percent_of_their_mean_size": 57.1}, "rev-vdW-DF2 against r²SCAN+rVV10": {"on_each_member's_sign": {"agree": 2, "disagree": 0}, "on_each_pair's_order": {"agree": 1, "disagree": 0}, "mean_difference": 0.08, "mean_absolute_difference_as_percent_of_the_mean_size": 4.0, "mean_absolute_difference_in_changes_between_members_as_percent_of_their_mean_size": 66.7}, "RPBE against r²SCAN+rVV10": {"on_each_member's_sign": {"agree": 2, "disagree": 0}, "on_each_pair's_order": {"agree": 1, "disagree": 0}, "mean_difference": 0.075, "mean_absolute_difference_as_percent_of_the_mean_size": 5.7, "mean_absolute_difference_in_changes_between_members_as_percent_of_their_mean_size": 109.5}}}, {"quantity": "the atom's binding energy in the deepest minimum that was found at the opening with the sheet's atoms in their places, from the free atom (positive where it binds), in eV", "methods_and_checks": ["Plane-wave PAW DFT in our DFT code, on a neutral, free-standing sheet. r²SCAN+rVV10 (in TaS₂ and NbS₂, rev-vdW-DF2) relaxed the minima and paths, which the learned potential PET-MAD-S 1.6 proposed, and the other functionals are single points at its structures. The barriers are unchecked, as we found no measured one for a metal's passage through a known opening. Against related measurements, mostly on supported sheets or bulk crystals, r²SCAN+rVV10 missed two of our marks. Taking a top under the free atom's energy plus 0.3 eV as passable, it gave 4 of 5 reported outcomes (3 of them inferred with DFT's help), but not the only one that was blocked, Au at bilayer silica. For K on graphene it gave a binding 46% (0.46 eV) stronger, and a height just over 7% lower, than those on graphite, against marks of 25% and 7%. It met our marks on 6 bond lengths in graphene's holes (1.2% off on average; 4 are EXAFS fits of N-doped carbon powders) and on adatoms' sites and magnetism (5 of 6 right, but not Co's site). The search can miss a lower path or minimum. A second one, with other random starts and twice the effort, moved 5 of 58 random cases' barriers by over 0.1 eV: one down by 0.4 eV (53%), and four up by 8 to 14%. Another learned potential led DFT to a barrier over 0.1 eV lower in 2 of 27 (by 4 to 5%), and to such a deeper minimum in 1 of 28 (by 7% of its binding). Cells about twice as large moved 10 barriers by 0.05 eV on average (1.5% of their mean, but 45% of the smallest), and their binding energies by up to 7%, though the cases that depend most on the k-mesh weren't among them. In 4 cases VASP, on the same structures, differed by up to 0.02 eV in the barrier (at most 8%) and up to 0.13 eV in the binding energy (29% of that one)."], "members": [{"member": "graphene", "r²SCAN+rVV10": 0.22, "HSE06+rVV10": 0.23, "rev-vdW-DF2": 0.2, "RPBE": -0.05}, {"member": "monolayer h-BN", "r²SCAN+rVV10": 0.16, "HSE06+rVV10": 0.17, "rev-vdW-DF2": 0.15, "RPBE": -0.06}], "agreement": {"margin": 0.1, "all methods": {"on_each_member's_sign": {"agree": 0, "disagree": 0, "too_close_to_tell": 2}, "on_each_pair's_order": {"agree": 0, "disagree": 0, "too_close_to_tell": 1}}, "HSE06+rVV10 against r²SCAN+rVV10": {"on_each_member's_sign": {"agree": 2, "disagree": 0}, "on_each_pair's_order": {"agree": 0, "disagree": 0, "too_close_to_tell": 1}, "mean_difference": 0.01, "mean_absolute_difference_as_percent_of_the_mean_size": 5.3, "mean_absolute_difference_in_changes_between_members_as_percent_of_their_mean_size": null}, "rev-vdW-DF2 against r²SCAN+rVV10": {"on_each_member's_sign": {"agree": 2, "disagree": 0}, "on_each_pair's_order": {"agree": 0, "disagree": 0, "too_close_to_tell": 1}, "mean_difference": -0.015, "mean_absolute_difference_as_percent_of_the_mean_size": 7.9, "mean_absolute_difference_in_changes_between_members_as_percent_of_their_mean_size": null}, "RPBE against r²SCAN+rVV10": {"on_each_member's_sign": {"agree": 0, "disagree": 0, "too_close_to_tell": 2}, "on_each_pair's_order": {"agree": 0, "disagree": 0, "too_close_to_tell": 1}, "mean_difference": -0.245, "mean_absolute_difference_as_percent_of_the_mean_size": 128.9, "mean_absolute_difference_in_changes_between_members_as_percent_of_their_mean_size": null}}}]}